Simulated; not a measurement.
{"formula": "TiTaNi", "space_group": "Fddd", "property": "relaxed structure and formation energy", "method": {"name": "r²SCAN", "program": "dft", "known_error": "On alloys and other crystals with few anions or none in our tests, it missed measured formation enthalpies by 0.05 eV per atom and volumes by 1.5% on average. Its competing phases and elements may have used any of our builds. Put on one zero, their energies agreed within 0.13 meV per atom in nine of ten, but about one magnetic run in fifty ended in another state."}, "notes": ["A learned potential took the relaxation's first steps, and DFT finished it. No distortion of lower symmetry was looked for, except any that an order of spins or orbitals brings, so the crystal may be unstable against one.", "The values with spin–orbit coupling rest on a further run, with no atom moved and the spins started along c. All the others leave it out.", "The hull is built from a list of measured and predicted phases of these elements, in the same method. Most of those were relaxed by a learned potential and then loosely by DFT, which in a few left the potential's cell as it was.", "In our tests the cohesive energies of 22 transition metals missed by 0.4 eV per atom on average, and a compound carries its elements' errors in proportion.", "The states at the Fermi level are averaged over about 0.1 eV.", "The formation energy is relative to ω-Ti (lower in r²SCAN than its usual form), bcc Ta and ferromagnetic fcc Ni."], "caution": "Some of these results are doubtful; see the notes after them.", "values": {"formation_energy_eV_per_atom": -0.254, "energy_above_hull_meV_per_atom": 16, "cohesive_energy_eV_per_atom": 6.02, "band_gap_eV": 0.0, "states_at_fermi_level_per_eV_per_atom": 0.91, "unenhanced_sommerfeld_coefficient_mJ_per_K2_per_mol_of_atoms": 2.15, "density_g_per_cm3": 10.57, "volume_Å3_per_atom": 15.06, "magnetic_order": "ferromagnetic", "kind_of_order_is_decided_in_this_method": false, "net_moment_μB_per_formula_unit": 0.21, "formation_energy_with_spin_orbit_eV_per_atom": -0.257, "band_gap_with_spin_orbit_eV": 0.0, "states_at_fermi_level_with_spin_orbit_per_eV_per_atom": 0.88, "dimensions_of_bonding": 3, "is_polar": false, "nearest_neighbours_Å": {"Ni–Ni": 2.42, "Ti–Ni": 2.55, "Ta–Ni": 2.63}, "neighbours": {"Ti": "4 Ni (2 at 2.55 and 2 at 2.57 Å), 3 Ti (1 at 2.78 and 2 at 2.95 Å) and 8 Ta (2 at 3.10, 4 at 3.13 and 2 at 3.37 Å)", "Ta": "4 Ni (2 at 2.63 and 2 at 2.64 Å), 3 Ta (2 at 2.76 and 1 at 2.86 Å) and 8 Ti (2 at 3.10, 4 at 3.13 and 2 at 3.37 Å)", "Ni": "2 Ni at 2.42 Å, 4 Ti (2 at 2.55 and 2 at 2.57 Å) and 4 Ta (2 at 2.63 and 2 at 2.64 Å)"}, "lowest_mixture_of_other_formulas": [{"formula": "TiNi", "space_group": "Cmcm", "share_of_atoms": 0.667, "formation_energy_eV_per_atom": -0.4, "structure_is_from": "the Materials Project"}, {"formula": "Ta", "space_group": "P-42_1m", "share_of_atoms": 0.333, "formation_energy_eV_per_atom": -0.01, "lies_below_the_elements_reference": true, "structure_is_from": "the Materials Project"}], "energy_above_that_mixture_meV_per_atom": 16}, "structure": {"origin_choice": 2, "cell": {"a": 4.819, "b": 8.399, "c": 17.859}, "sites": [["Ti", "16g", 0.125, 0.125, 0.0473], ["Ta", "16f", 0.125, 0.4548, 0.125], ["Ni", "16g", 0.125, 0.125, 0.5006]], "relaxed_in": "r²SCAN", "before_relaxation": {"source": "a calculated one from the Alexandria database", "space_group": "Fddd", "origin_choice": 2, "cell": {"a": 4.847, "b": 8.446, "c": 17.989}, "sites": [["Ti", "16g", 0.125, 0.125, 0.0478], ["Ta", "16f", 0.125, 0.4545, 0.125], ["Ni", "16g", 0.125, 0.125, 0.5007]]}}, "notes_on_the_results": {"notes": ["Another structure of this formula, one from Alexandria in space group Fmmm, lies 9 meV per atom below the crystal. That structure has a formation energy of −0.263 eV per atom and 15.0 Å³ per atom, and is listed with 6 atoms in its primitive cell. On its own mesh of k-points, that structure's gap is zero in r²SCAN.", "The magnetic order is undecided, since the lowest states are too close to rank with confidence. DFT often gives a metal weak moments that the real one lacks, so this one's may not be real."]}, "run_times": {"relaxation_and_ground_state": ["The learned potential PET-OMat, first guess at the structure, which DFT may not use (12 atoms): 8 s on 4 vCPUs (Intel Xeon).", "r²SCAN single point, 3 runs (12 atoms): from 12 s (48 k-points, spin-polarised) to 59 s (480 k-points) on 4 vCPUs, summing to 96 s.", "r²SCAN single point, 11 runs (spin-polarised): from 10 s (12 atoms, 240 k-points, light settings) to 73 s (24 atoms, 120 k-points, light settings) on 16 vCPUs, summing to 5.8 min.", "r²SCAN relaxation, 2 runs (12 atoms): 12 s (480 k-points, 5 steps) and 23 s (256 k-points, spin-polarised, 6 steps) on 16 vCPUs (AMD EPYC).", "r²SCAN single point with band energies (12 atoms, 480 k-points, bands at 229 k-points, spin-polarised): 38 s on 16 vCPUs (AMD EPYC).", "r²SCAN single point with density of states (12 atoms, 96 k-points, 768-point k-mesh for the density of states, spin-polarised): 12 s on 16 vCPUs (AMD EPYC).", "r²SCAN+SOC single point with density of states (12 atoms, 96 k-points, 768-point k-mesh for the density of states): 52 s on 16 vCPUs (AMD EPYC).", "Together these used 2.3 vCPU-hours."]}}